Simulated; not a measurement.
{"formula": "Nd2Rh2In", "space_group": "P4/mbm", "property": "Bader charges", "method": {"name": "r²SCAN, with Bader's analysis of the density", "program": "our DFT code", "known_error": "In our tests on ten compounds of lanthanides with 4f in the core, our DFT code's charge on the lanthanide was 0.03 to 0.08 e higher than VASP's, and no other element's differed by more."}, "notes": ["A Bader charge is not an oxidation state: in a salt it's usually smaller, and in an alloy it also counts how the atoms share the space.", "Our own script averages the atoms' charges, and gives any maximum of the density on a bond between two like atoms of a non-metal or metalloid to those atoms.", "Electrons between the atoms, as in an electride, count as an atom's unless the density has a maximum there.", "The remaining notes are on the crystal's structure and ground state.", "A real form can lie above another if it is made at high pressure or temperature. DFT can also misrank two forms, as r²SCAN puts rutile above anatase, and hcp Co above bcc.", "Nd is calculated as trivalent, with its 4f electrons held in the core, so their moment and levels are left out. Its PAW file is pslibrary's, regenerated with an added f projector that was set by agreement with VASP."], "caution": "The crystal's structure or ground state is in some doubt; see the notes after the results.", "structure": {"cell": {"a": 7.533, "c": 3.979}, "sites": [["Nd", "4g", 0.1733, 0.6733, 0], ["Rh", "4h", 0.3702, 0.8702, 0.5], ["In", "2b", 0, 0, 0.5]], "relaxed_in": "r²SCAN", "starting_structure": "a calculated one from the Materials Project"}, "values": {"mean_charges_e": {"Nd": 1.42, "Rh": -1.25, "In": -0.33}, "mean_basin_volumes_Å3": {"Nd": 19.7, "Rh": 23.8, "In": 26.0}}, "ground_state": {"method": "r²SCAN", "program": "our DFT code", "energy_above_hull_meV_per_atom": 25, "magnetic_order_without_4f_moments": "none"}, "notes_on_the_results": {"notes": ["The remaining notes are on the crystal's structure and ground state.", "The crystal lies 25 meV per atom above another structure of this formula, one from Alexandria in space group Immm."]}, "run_times": {"this_property": ["Our DFT code, r²SCAN single point with Bader charges (10 atoms, 400 k-points): 35 s on 4 vCPUs (AMD EPYC)."]}}